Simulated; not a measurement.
{"formula": "C2H8I3NSn", "space_group": "Pna2_1", "property": "spin–orbit splittings at the band edges", "method": {"name": "r²SCAN with spin–orbit coupling", "program": "dft", "known_error": "In our tests on 11 semiconductors with no atom heavier than tellurium, r²SCAN's split-off energies were typically 5% under the measured ones (in Carrier and Wei, arXiv:cond-mat/0403409), while its gaps are usually too narrow, and its spin splittings have had only one test against measurement (Sakano et al., arXiv:1205.3005)."}, "notes": ["The bands, and so the gap, were made self-consistent with spin–orbit coupling, with no atom moved.", "Coordinates of k are in the reciprocal axes of the conventional cell.", "The remaining notes are on the crystal's structure and ground state.", "The gap in r²SCAN+rVV10 is typically 20 to 30% too narrow, by our tests.", "With spin–orbit coupling a gap in r²SCAN+rVV10 is usually too narrow, so it needn't be nearer the real one than the gap without."], "caution": "The crystal's structure or ground state is in some doubt; see the notes after the results.", "structure": {"cell": {"a": 14.314, "b": 8.693, "c": 8.151}, "sites": [["N", "4a", 0.185, 0.0733, 0], ["H", "4a", 0.0621, 0.9463, 0.0379], ["H", "4a", 0.1081, 0.079, 0.7808], ["H", "4a", 0.1581, 0.1769, 0.0385], ["H", "4a", 0.2077, 0.955, 0.7789], ["H", "4a", 0.1376, 0.9595, 0.2122], ["H", "4a", 0.1678, 0.8371, 0.0434], ["H", "4a", 0.2226, 0.1591, 0.7675], ["H", "4a", 0.2538, 0.0735, 0.0366], ["Sn", "4a", 0.0032, 0.508, 0.1976], ["C", "4a", 0.1807, 0.0661, 0.8178], ["C", "4a", 0.1343, 0.9442, 0.08], ["I", "4a", 0.0766, 0.7565, 0.5061], ["I", "4a", 0.1083, 0.2806, 0.4077], ["I", "4a", 0.1702, 0.4941, 0.9122]], "relaxed_in": "r²SCAN+rVV10", "starting_structure": "a measured one from the Crystallography Open Database"}, "values": {"r²SCAN_gap_without_the_coupling_eV": 2.93, "r²SCAN_gap_with_the_coupling_eV": 2.8, "valence_top_at": "Γ", "conduction_bottom_at": "near k = (0, 0.04, 0.5)", "valence_spin_splitting_meV": 0, "valence_spin_splitting_coefficient_α_eV_Å": "under 0.05", "conduction_spin_splitting_meV": 10}, "ground_state": {"method": "r²SCAN+rVV10", "program": "dft", "energy_above_hull_meV_per_atom": 51, "magnetic_order": "none"}, "notes_on_the_results": {"notes": ["Without the coupling, neither edge is a threefold level that lies clear of the other bands, so no split-off energy is given.", "Spins at the valence edge: the band's two branches lie within 1 meV of each other. Near Γ they have no splitting that is linear in k, or one with a coefficient under 0.05 eV Å. The fit gives about 0.021, which is too small to be resolved here.", "Spins at the conduction edge: the next level's spin isn't opposed to the edge's. The edge and the nearest level with an opposed spin lie 9.7 meV apart. The edge lies 0.030 Å⁻¹ from the zone-boundary point k = (0, 0, 0.5), where time reversal makes them meet, and 1.8 meV lower than the band there. At that point the level is fourfold, or nearly, so no one linear coefficient describes it.", "The remaining notes are on the crystal's structure and ground state.", "The crystal's relaxation moved far from the starting structure.", "The ground state's band edges weren't searched for again with spin–orbit coupling, so its gap with that may be too wide."]}, "run_times": {"this_property": ["r²SCAN single point, 2 runs (60 atoms): 13 s (12 k-points) and 26 s (48 k-points) on 16 vCPUs (AMD EPYC).", "r²SCAN single point with band energies, 3 runs (60 atoms, 12 k-points): from 46 s (bands at 27 k-points) to 86 s (bands at 75 k-points) on 16 vCPUs (AMD EPYC), summing to 3.1 min.", "r²SCAN+SOC single point with band energies (60 atoms, 12 k-points, with a search for the band edges over many further k-points): 7.4 min on 16 vCPUs (AMD EPYC).", "Together these used 3.0 vCPU-hours."]}}